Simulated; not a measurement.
{"material": "amorphous SiO₂/largely crystalline HfO₂ with an oxide layer of 75% Gd and 25% In", "family": "dipole layers between amorphous silica and largely crystalline hafnia", "design": {"dopant": "Gd", "codopant": "In", "share": 25}, "added_cations_1e14_per_cm2": {"Gd": 5.44, "In": 1.81}, "method": "Learned potentials made this structure. NEP89 quenched the two films, and PET-MAD relaxed them, and then, with every mass set to 25 u, melted the middle of the stack at 5000 K, held it at 3200 K for 4.5 ps, cooled it to 1400 K in 9 ps and then to 100 K, and relaxed it. r²SCAN in VASP at 420 eV (PAW, Γ point, dipole correction) then relaxed it for up to 12 steps, towards 0.12 eV/Å. Atoms tagged 0 stayed where the potentials put them, and those tagged 2 moved as one body. A threshold shift is the vacuum step of a blank, which is the same stack with a layer of HfO₂, less this stack's. The learned potential is poor for open 4f shells, so it melted Y in place of Gd, and only the DFT relaxation tells the two apart. There Gd is trivalent, with its 4f electrons held in the core, so their levels are left out of the gap. Our DFT code has no PAW file of Eu, Gd or Yb with 4f in the core, so VASP calculated these cells. The undoped ones are our DFT code's.", "check_against_measurements": "This method missed its check: for six elements, differences between mean shifts were 0.32 V off, where 0.25 was allowed and predicting no change gives 0.44. That supports a large change's direction, and not its size. The other quantities are unchecked. Measured with Gd alone, in other stacks: about −0.35 V from a cap of unknown dose, though +0.11 V without the gate's silicon overlayer (Caraveo-Frescas et al., Applied Physics Letters, 2012). No measured shift was compared for In.", "limits": "There is no silicon channel, gate metal or fixed charge, and the layer was put at the interface by hand. The potentials have no explicit long-range electrostatics. PET-MAD's energies favour large dipoles more than r²SCAN's do, so it probably exaggerates differences between layers. The slab's free faces can set its gap. The melt's height is fixed by an assumed volume for each oxide, which the added thickness mostly repeats.", "note": "This is one small glass. Its step scatters from glass to glass by 0.6 to 1.2 V, depending on the layer, so only the mean of many is a prediction. A state's shares are of its weight inside VASP's PAW spheres, and another division would give other shares.", "zero_of_the_shifts": "The blank only adds HfO₂ to HfO₂, which should shift nothing, yet its vacuum step lies 0.26 ± 0.05 V from that of the stack with no layer, for an unknown cause. So the zero of these shifts is unsure by about that much, and those from the blank were mostly more negative than the measured ones.", "threshold_shift_of_all_cells_V": {"mean": -0.324, "standard_error": 0.075, "cells": 127, "mean_from_the_stack_with_no_layer": -0.064}, "r2SCAN": {"vacuum_step_hafnia_less_silica_eV": -1.777, "slab_gap_eV": 3.596, "highest_filled_state_shares": {"O": 0.93, "Si": 0.01, "Hf": 0.02, "Gd": 0.04, "In": 0.01}, "lowest_empty_state_shares": {"O": 0.14, "Si": 0.0, "Hf": 0.86, "Gd": 0.0, "In": 0.0}, "threshold_shift_V": 0.075, "largest_force_left_eV_per_angstrom": 0.085, "dopants": {"Gd": {"effective_coordination_number": 5.32, "oxygen_bond_angstrom": 2.298, "share_of_its_oxygens_on_Si": 0.46, "share_of_its_oxygens_on_Hf": 0.42}, "In": {"effective_coordination_number": 4.89, "oxygen_bond_angstrom": 2.147, "share_of_its_oxygens_on_Si": 0.6, "share_of_its_oxygens_on_Hf": 0.2}}, "Si_O_Si_bridges": 42, "oxygens_on_one_Si": 12, "O_O_bonds": 0}, "structure_from_the_learned_potentials": {"cell_angstrom": [10.5, 10.5, 29.0], "elements": "O O O O O Si Si Si Si O Si Si O O O O O O O O Si Si O O Si Si O O O O Si O O Si Si O O Si O O Si Si Si Si O Si O O O O O O Si Si O O O Si O O O O O Si O O O O O Si O O Hf O Hf Hf Hf Hf O O O O O O O O O O O Hf O O O O O O O O O O O O O O Hf Hf Hf O O O O O Hf Hf Hf O O O O O Hf Hf Hf Hf Hf Hf O Hf O Hf Hf O O O O O Hf Hf O O Hf O O O Gd O O O O O O Gd Gd Gd O In Gd Gd In O O O O O", "tags": "01101001111001001110010101100011110000111111101110000111000000000011100122111121112121122122212112121221121221212121121212212222112211112122211211111111111111111111", "positions_angstrom": [[1.5, 6.109, 8.612], [0.179, 6.874, 12.921], [10.063, 9.324, 12.286], [9.453, 1.032, 5.286], [2.008, 6.365, 14.979], [4.208, 8.184, 6.291], [9.647, 2.476, 6.08], [8.831, 7.554, 15.949], [0.562, 6.129, 14.29], [4.111, 9.338, 10.728], [8.235, 4.472, 9.47], [3.072, 6.487, 8.479], [7.533, 4.379, 7.982], [0.726, 2.022, 14.251], [8.498, 3.562, 5.667], [2.8, 2.696, 7.605], [2.165, 1.609, 9.848], [2.442, 0.679, 12.315], [5.769, 7.274, 11.227], [9.347, 2.106, 7.644], [7.524, 4.675, 6.395], [1.524, 3.323, 13.64], [7.769, 8.031, 7.724], [1.886, 3.238, 12.056], [6.704, 9.218, 7.754], [0.01, 6.599, 8.942], [8.315, 7.372, 11.839], [3.265, 4.152, 5.52], [8.193, 6.123, 6.011], [9.105, 8.671, 5.484], [1.703, 1.737, 11.402], [8.398, 1.08, 15.121], [9.069, 0.512, 9.779], [9.089, 1.681, 10.887], [9.963, 10.041, 5.797], [0.976, 9.902, 5.277], [5.645, 8.907, 6.569], [2.952, 1.328, 8.469], [8.132, 1.267, 12.14], [5.95, 1.71, 13.598], [7.026, 6.376, 11.687], [4.197, 7.679, 11.102], [9.911, 7.827, 11.813], [6.586, 0.807, 12.402], [9.601, 5.295, 9.24], [2.338, 2.895, 6.048], [0.062, 1.65, 11.497], [3.602, 6.723, 9.967], [7.297, 5.233, 10.569], [3.351, 7.867, 7.644], [0.69, 3.065, 5.916], [9.98, 10.101, 7.419], [4.397, 5.188, 6.158], [5.104, 10.35, 9.915], [6.027, 9.239, 9.208], [6.716, 5.979, 13.253], [5.934, 4.643, 5.955], [2.359, 10.478, 5.893], [3.961, 5.355, 7.727], [3.424, 9.337, 5.471], [2.252, 0.192, 7.525], [2.692, 1.472, 5.298], [4.458, 0.77, 8.733], [8.807, 7.499, 6.617], [10.143, 7.243, 7.48], [4.354, 6.725, 5.544], [10.438, 7.533, 10.272], [0.465, 4.528, 14.004], [8.583, 3.052, 10.187], [9.003, 0.622, 8.201], [7.481, 0.161, 7.771], [3.412, 7.726, 12.469], [3.969, 5.004, 23.294], [5.119, 3.253, 23.719], [7.999, 8.468, 19.528], [5.836, 3.285, 18.12], [0.175, 6.656, 18.356], [0.398, 10.422, 18.123], [10.369, 3.263, 23.722], [1.474, 10.299, 20.078], [1.909, 5.677, 17.852], [1.928, 3.242, 20.015], [2.677, 3.26, 23.669], [6.766, 5.204, 17.963], [5.44, 5.004, 21.905], [4.062, 8.533, 17.829], [9.276, 10.004, 19.379], [5.438, 8.506, 21.902], [10.366, 10.262, 23.717], [5.384, 10.286, 18.242], [7.924, 10.26, 23.668], [7.966, 8.51, 21.711], [5.44, 1.507, 21.9], [6.994, 1.392, 17.875], [2.674, 10.257, 23.665], [4.665, 1.844, 18.892], [9.618, 4.914, 18.27], [2.718, 1.512, 21.71], [5.13, 3.25, 16.251], [2.716, 8.511, 21.705], [9.798, 1.776, 18.434], [5.116, 10.256, 23.715], [5.114, 6.754, 23.717], [7.364, 6.886, 15.821], [5.318, 6.758, 18.286], [1.304, 10.262, 22.192], [2.878, 1.416, 19.64], [7.967, 5.008, 21.713], [10.365, 6.759, 23.719], [7.648, 3.438, 15.968], [7.922, 6.763, 23.668], [6.528, 8.51, 18.138], [6.558, 3.256, 22.193], [8.191, 1.319, 19.518], [1.308, 3.263, 22.194], [4.509, 6.052, 16.472], [6.72, 6.728, 20.026], [7.969, 1.512, 21.712], [6.806, 10.279, 20.015], [7.926, 3.26, 23.67], [2.726, 5.092, 19.608], [3.967, 8.505, 23.291], [9.217, 8.509, 23.296], [8.109, 5.18, 19.524], [6.554, 6.756, 22.193], [9.22, 5.009, 23.297], [2.673, 6.761, 23.661], [3.972, 1.506, 23.293], [1.413, 6.758, 20.073], [6.588, 1.674, 15.533], [6.555, 10.258, 22.193], [0.188, 8.511, 21.906], [4.03, 10.121, 19.795], [7.246, 3.255, 19.853], [1.28, 8.505, 18.045], [4.433, 4.546, 18.811], [9.221, 1.512, 23.297], [2.772, 8.549, 19.521], [0.19, 1.515, 21.906], [2.718, 5.006, 21.708], [1.303, 6.76, 22.19], [2.252, 0.763, 17.877], [3.948, 6.86, 19.747], [0.188, 5.01, 21.904], [10.035, 0.074, 14.044], [2.488, 9.85, 14.861], [5.124, 0.424, 16.353], [2.93, 3.418, 14.461], [9.188, 7.941, 17.495], [6.355, 9.777, 12.84], [8.75, 8.738, 14.844], [2.462, 1.369, 15.759], [9.84, 2.663, 16.355], [3.234, 8.045, 15.817], [4.935, 8.402, 14.689], [2.802, 4.672, 16.178], [3.847, 9.741, 13.13], [6.31, 5.065, 15.359], [6.822, 8.144, 14.037], [1.442, 3.165, 16.676], [5.771, 0.897, 10.972], [0.236, 0.411, 16.236], [10.017, 6.48, 15.542], [9.272, 6.894, 19.852]]}, "structure_after_r2SCAN": {"cell_angstrom": [10.5, 10.5, 29.0], "elements": "O O O O O Si Si Si Si O Si Si O O O O O O O O Si Si O O Si Si O O O O Si O O Si Si O O Si O O Si Si Si Si O Si O O O O O O Si Si O O O Si O O O O O Si O O O O O Si O O Hf O Hf Hf Hf Hf O O O O O O O O O O O Hf O O O O O O O O O O O O O O Hf Hf Hf O O O O O Hf Hf Hf O O O O O Hf Hf Hf Hf Hf Hf O Hf O Hf Hf O O O O O Hf Hf O O Hf O O O Gd O O O O O O Gd Gd Gd O In Gd Gd In O O O O O", "tags": "01101001111001001110010101100011110000111111101110000111000000000011100122111121112121122122212112121221121221212121121212212222112211112122211211111111111111111111", "positions_angstrom": [[1.5, 6.109, 8.612], [0.157, 6.921, 12.912], [10.077, 9.362, 12.181], [9.453, 1.032, 5.286], [2.11, 6.384, 14.839], [4.208, 8.184, 6.291], [9.647, 2.476, 6.08], [8.907, 7.632, 15.874], [0.622, 6.189, 14.258], [4.097, 9.346, 10.697], [8.243, 4.479, 9.455], [3.072, 6.487, 8.479], [7.533, 4.379, 7.982], [0.763, 2.112, 14.227], [8.498, 3.562, 5.667], [2.8, 2.696, 7.605], [2.162, 1.628, 9.84], [2.493, 0.83, 12.341], [5.765, 7.293, 11.177], [9.347, 2.106, 7.644], [7.524, 4.675, 6.395], [1.534, 3.41, 13.594], [7.769, 8.031, 7.724], [1.816, 3.346, 11.989], [6.704, 9.218, 7.754], [0.015, 6.595, 8.929], [8.316, 7.396, 11.793], [3.265, 4.152, 5.52], [8.193, 6.123, 6.011], [9.105, 8.671, 5.484], [1.71, 1.816, 11.384], [8.403, 1.038, 15.05], [9.072, 0.527, 9.78], [9.107, 1.704, 10.876], [9.963, 10.041, 5.797], [0.976, 9.902, 5.277], [5.645, 8.907, 6.569], [2.952, 1.328, 8.469], [8.139, 1.328, 12.123], [5.93, 1.632, 13.593], [7.026, 6.402, 11.629], [4.192, 7.691, 11.095], [9.909, 7.854, 11.766], [6.619, 0.805, 12.373], [9.607, 5.295, 9.226], [2.338, 2.895, 6.048], [0.075, 1.647, 11.504], [3.575, 6.728, 9.979], [7.293, 5.246, 10.532], [3.351, 7.867, 7.644], [0.69, 3.065, 5.916], [9.98, 10.101, 7.419], [4.397, 5.188, 6.158], [5.111, 10.354, 9.904], [6.036, 9.24, 9.211], [6.72, 5.991, 13.183], [5.934, 4.643, 5.955], [2.359, 10.478, 5.893], [3.961, 5.355, 7.727], [3.424, 9.337, 5.471], [2.252, 0.192, 7.525], [2.692, 1.472, 5.298], [4.458, 0.77, 8.733], [8.807, 7.499, 6.617], [10.143, 7.243, 7.48], [4.354, 6.725, 5.544], [10.45, 7.527, 10.251], [0.452, 4.585, 14.023], [8.606, 3.072, 10.177], [9.003, 0.622, 8.201], [7.481, 0.161, 7.771], [3.455, 7.774, 12.492], [3.992, 5.027, 23.154], [5.142, 3.276, 23.579], [8.015, 8.496, 19.394], [5.816, 3.31, 18.071], [0.189, 6.699, 18.21], [0.396, 10.438, 18.022], [10.392, 3.285, 23.583], [1.475, 10.325, 19.962], [1.932, 5.746, 17.725], [1.924, 3.271, 19.908], [2.7, 3.283, 23.53], [6.777, 5.213, 17.86], [5.462, 5.027, 21.765], [4.084, 8.556, 17.775], [9.265, 10.04, 19.274], [5.461, 8.528, 21.762], [10.388, 10.284, 23.578], [5.37, 10.309, 18.165], [7.947, 10.283, 23.528], [7.989, 8.532, 21.571], [5.463, 1.53, 21.76], [6.993, 1.418, 17.763], [2.697, 10.28, 23.525], [4.657, 1.866, 18.815], [9.632, 4.945, 18.124], [2.741, 1.535, 21.57], [5.16, 3.258, 16.206], [2.739, 8.534, 21.566], [9.817, 1.796, 18.359], [5.139, 10.279, 23.575], [5.137, 6.777, 23.578], [7.49, 6.881, 15.719], [5.331, 6.787, 18.215], [1.327, 10.285, 22.052], [2.864, 1.445, 19.517], [7.99, 5.031, 21.573], [10.388, 6.781, 23.579], [7.701, 3.437, 15.818], [7.945, 6.786, 23.528], [6.534, 8.533, 18.029], [6.581, 3.279, 22.053], [8.199, 1.335, 19.394], [1.331, 3.286, 22.054], [4.566, 6.098, 16.41], [6.735, 6.751, 19.903], [7.992, 1.534, 21.572], [6.809, 10.306, 19.894], [7.949, 3.283, 23.53], [2.709, 5.12, 19.476], [3.99, 8.528, 23.151], [9.24, 8.532, 23.156], [8.131, 5.207, 19.384], [6.577, 6.779, 22.054], [9.243, 5.031, 23.157], [2.696, 6.784, 23.521], [3.995, 1.529, 23.154], [1.405, 6.771, 19.946], [6.647, 1.674, 15.505], [6.578, 10.28, 22.053], [0.212, 8.534, 21.766], [4.019, 10.157, 19.698], [7.258, 3.278, 19.733], [1.294, 8.533, 17.939], [4.424, 4.581, 18.715], [9.244, 1.534, 23.157], [2.78, 8.574, 19.409], [0.213, 1.538, 21.767], [2.741, 5.029, 21.568], [1.326, 6.783, 22.05], [2.261, 0.748, 17.78], [3.934, 6.874, 19.643], [0.211, 5.033, 21.764], [10.137, 0.12, 13.953], [2.466, 9.887, 14.754], [5.052, 0.483, 16.303], [2.972, 3.51, 14.348], [9.205, 8.055, 17.423], [6.47, 9.748, 12.719], [8.833, 8.774, 14.742], [2.631, 1.419, 15.688], [9.935, 2.719, 16.268], [3.256, 8.097, 15.732], [5.027, 8.516, 14.678], [2.892, 4.721, 16.091], [3.929, 9.836, 13.076], [6.357, 5.068, 15.263], [6.887, 8.153, 13.958], [1.586, 3.198, 16.651], [5.761, 0.907, 10.966], [0.262, 0.466, 16.168], [10.186, 6.616, 15.586], [9.272, 6.915, 19.695]]}, "run_times": ["melt and quench of 2 cells with the learned potential PET-MAD, 64 runs (164 atoms): 2,525 to 8,018 s each on 4 vCPUs (AMD EPYC, Intel Xeon).", "r²SCAN relaxation in VASP, 128 runs (164 atoms): 1,011 to 12,956 s each on 16 vCPUs (AMD EPYC, Intel Xeon).", "HSE06 single point in VASP, 4 runs (164 atoms): 1,352 to 2,880 s each on 16 vCPUs (AMD EPYC)."]}